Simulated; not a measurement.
{"formula": "TaRhAuZn", "space_group": "P4mm", "property": "optical response and colour of a metal", "method": {"name": "r²SCAN", "program": "dft", "known_error": "In our tests on 21 metals, its reflectance near 633 nm missed the measured one by 4 percentage points in the median, but by 19 to 28 in copper, TiN and AuAl₂, and in an earlier test by 38 in VN."}, "notes": ["The spectrum is that of independent particles, without local fields or spin–orbit coupling. The free electrons' damping isn't calculated, but taken as 0.1 eV. The transitions between bands are smeared by 0.1 eV, and their lifetimes, which would smooth peaks and dips, are left out.", "A reflectance is a flat surface's at normal incidence, and the colour is that of its mirror reflection in daylight. They and ε are means over polarisations. The film is free-standing and has that mean ε, and the sunlight is AM1.5G. The sphere is far smaller than the wavelength, and a value for a range is a mean over photon energy.", "r²SCAN puts the filled d bands of Au too high, so any transitions from them begin too low, in a true metal by some tenths of an eV.", "The lowest plasmon is taken as the first energy at which ε₁ rises through zero with an ε₂ under 2, or under 5 if that zero is sharp. The strongest peak of energy loss can lie far higher. Over 8 eV ε₁ often grazes zero, so the plasmon can be many eV wide, and another zero could have counted. Its energy hasn't been tested against measurement."], "structure": {"cell": {"a": 2.917, "c": 7.256}, "sites": [["Ta", "1a", 0, 0, 0], ["Rh", "1b", 0.5, 0.5, 0.2455], ["Au", "1b", 0.5, 0.5, 0.7148], ["Zn", "1a", 0, 0, 0.4638]], "relaxed_in": "r²SCAN", "starting_structure": "a calculated one from the Alexandria database"}, "values": {"unscreened_plasma_energy_of_free_electrons_eV": 5.31, "least_unscreened_plasma_energy_over_polarisations_eV": 4.61, "polarisation_of_plasmon_and_onset": "across c", "lowest_plasmon_eV": 13.35, "interband_onset_eV": null, "reflectance_percent": {"450 nm": 48, "550 nm": 57, "633 nm": 61, "650 nm": 62}, "permittivity_at_633_nm": {"ε1": -6.4, "ε2": 20}, "interband_ε2": {"0.5 eV": 84, "0.75 eV": 39, "1 eV": 42, "1.25 eV": 43, "1.5 eV": 28, "2 eV": 19, "3 eV": 11, "5 eV": 9.8}, "plasmonic_quality_−ε1/ε2_at_633_nm": 0.33, "colour_CIELAB": {"L*": 80, "a*": 0, "b*": 8, "C*": 8}, "sunlight_absorbed_by_an_opaque_piece_percent": 37, "daylight_through_a_10_nm_film_percent": 25, "width_of_hyperbolic_range_eV": 0.0, "absorption_of_a_small_sphere_in_water_um2_per_um3": {"400 to 700 nm": 18, "700 to 1350 nm": 4.0}, "mean_interband_ε2_from_800_to_2500_nm": 43}, "ground_state": {"method": "r²SCAN", "program": "dft", "energy_above_hull_meV_per_atom": 61, "magnetic_order": "none"}, "notes_on_the_results": {"notes": ["The free electrons' plasma energy is 5.31 eV (5.6 across c and 4.6 along c). The plasmon is given for light polarised across c, where the crystal conducts best. That polarisation's ε₁ first rises through zero at 2.91 eV, but with an ε₂ of 12 that is too damped to count as a plasmon. The lowest zero that is sharp, or has little loss, is the plasmon at 13.35 eV.", "Up to 8 eV, the mean ε₂ of the transitions between bands has local peaks of 95 at 0.4 eV, 50 at 1.1 eV and 15 at 4.1 eV. For light polarised across c, the ε₂ of the transitions between bands is already over 1 at 0.3 eV, the lowest energy that is looked at, so no onset is given. A clear window, in which it stays under 1 just above the plasmon, is looked for only where the plasmon lies under 5 eV.", "At 633 nm, depending on the polarisation, it reflects 60% across c and 62% along c, a contrast of 2 points.", "The absorption of a small sphere of it in water has no strong, clear peak between 0.5 and 5 eV, but rises to 53 μm² per μm³ by 5 eV. The sphere's plasmon needs ε₁ near −3.5 and a small ε₂.", "From 0.87 eV to 1.18 eV, ε₁ is negative for one polarisation and positive for another, and that is the widest of several such stretches. But to count as hyperbolic it has to be larger in size than ε₂ in both, and no such range is 0.05 eV wide. Within that stretch it comes nearest at 1.00 eV, where ε is −7.7 + 46i across c and 5.8 + 43i along c."]}, "run_times": {"this_property": ["r²SCAN single point with independent-particle optics (4 atoms, 968 k-points, 484-point k-mesh for the optics, 62 bands, k·p interpolation between the k-points): 52 s on 4 vCPUs (AMD EPYC)."]}}